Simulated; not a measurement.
{"formula": "Ga2Sn", "space_group": "P6_3/mmc", "property": "Mössbauer parameters", "of": {"nucleus": "119Sn"}, "method": {"name": "r²SCAN", "program": "dft", "known_error": "In our tests its isomer shifts missed 27 measured ones by 0.12 mm/s on average, and its splittings were typically a quarter off, and too large for tin(II)."}, "notes": ["The parameters are for atoms at rest. Velocities are for the γ ray of 23.87 keV. The splitting has the sign of eQVzz, for the excited level's tabulated quadrupole moment Q of −132 mb (Stone, IAEA, INDC(NDS)-0833, 2021).", "The isomer shift is against CaSnO₃ or SnO₂, from the density at the nucleus by a straight line that is fitted to the measured shifts of 27 sites. How well it ranks similar crystals hasn't been tested.", "Spin–orbit coupling is left out, which can move the gradients at and beside Sn. In our tests it moved some heavy elements' by next to nothing, and Bi's in Bi₂Se₃ by over half.", "The remaining notes are on the crystal's structure and ground state.", "r²SCAN puts grey tin, the reference for Sn, about 0.1 eV per atom too far below white tin, the metal (against the real difference in Mehl et al., arXiv:2010.07168). So a metal's formation energy can be about 0.1 eV too high for each Sn atom, as our fit to measured intermetallics also finds, with a wide scatter. That changes its energy above the hull only where elemental Sn is a competing phase."], "values": {"sites": {"Sn": {"isomer_shift_mm_per_s": 3.06, "quadrupole_splitting_mm_per_s": 0.07}}}, "structure": {"cell": {"a": 5.612, "c": 9.276}, "sites": [["Ga", "2a", 0, 0, 0], ["Ga", "6h", 0.1709, 0.3418, 0.25], ["Sn", "4f", "1/3", "2/3", 0.5689]], "relaxed_in": "r²SCAN", "starting_structure": "a calculated one from the Open Quantum Materials Database"}, "ground_state": {"method": "r²SCAN", "program": "dft", "energy_above_hull_meV_per_atom": 212, "magnetic_order": "none"}, "notes_on_the_results": {"notes": ["At Sn, a coarser mesh of k-points changes the quadrupole splitting by 0.02 mm/s.", "So its gradient, in 10²¹ V/m², isn't given as a value: Vzz = −0.85 along c (towards a neighbouring Sn) and η = 0.", "By Löwdin's projections, Sn's valence shell holds 1.65 s and 2.02 p electrons, of which the p orbital along the axis of Vzz holds 0.68 electrons, and the two across it 0.67 each on average. These counts move charge from anions to cations, so they compare only between sites with like neighbours, and to about 0.03 electron. In our tests an imbalance of under 0.2 electron followed the gradient poorly. In a few test crystals an s electron was worth about +3.6 mm/s of shift, and a p electron −0.4."]}, "run_times": {"this_property": ["r²SCAN single point with electric field gradients (12 atoms, 1,008 k-points): 18 s on 16 vCPUs (Intel Xeon).", "r²SCAN single point with electric field gradients (12 atoms, 486 k-points): 24 s on 4 vCPUs (Intel Xeon).", "r²SCAN single point (12 atoms, 486 k-points): 50 s on 4 vCPUs (Intel Xeon).", "Together these used 9.7 vCPU-minutes."]}}